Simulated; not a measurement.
{"formula": "Nb5Si3", "space_group": "I4/mcm", "property": "vacancy", "of": {"defect": "Nb vacancy", "site": ["Nb", "4c", 0, 0, 0], "charge": 0}, "method": {"name": "r²SCAN supercell, relaxed in a fixed cell", "program": "dft", "known_error": "In 25 pure metals the vacancy's energy was 0.3 eV from the measured one on average and up to 1.1 eV off; no alloy or metallic compound was checked, and of magnetic compounds only two oxides, whose O vacancies were 0.3 and 0.9 eV too high."}, "notes": ["It is in a supercell of 64 atoms that repeats every 9.3 Å.", "In the compound the chemical potential of Nb is at most its element's, and wherever it is lower, the vacancy costs less by as much.", "An element's sites are numbered in the order in which the structure lists them."], "caution": "The crystal's structure or ground state is in some doubt; see the notes after the results.", "structure": {"cell": {"a": 6.586, "c": 11.882}, "sites": [["Nb", "4c", 0, 0, 0], ["Nb", "16l", 0.1664, 0.6664, 0.1487], ["Si", "4a", 0, 0, 0.25], ["Si", "8h", 0.3713, 0.8713, 0]], "relaxed_in": "r²SCAN", "starting_structure": "a measured one from the Crystallography Open Database"}, "values": {"formation_energy_with_its_atom_put_in_its_element_eV": 2.96, "the_same_with_no_atom_moved_eV": 3.45, "element_as": "bcc Nb (space group Im-3m)", "change_of_net_moment_muB": 0.0}, "ground_state": {"method": "r²SCAN", "program": "dft", "energy_above_hull_meV_per_atom": 0, "magnetic_order": "none"}, "notes_on_the_results": {"notes": ["Of the sites that DFT relaxed, the cheapest is Nb1.", "Relaxing moves the nearest atoms: 6 Si by between 0.18 Å inwards and 0.02 Å outwards; 8 Nb by 0.03 Å outwards on average.", "A learned potential (PET-OMat) gave DFT its first guesses, and found no other low minimum by pushing the atoms around this vacancy. Also relaxed: Nb2, 0.42 eV higher (its largest move is Si's 0.20 Å).", "The remaining notes are on the crystal's structure and ground state.", "Learned potentials relaxed some other structures of this formula and put them higher, and DFT didn't calculate them, so one may still be lower."]}, "run_times": {"this_property": ["The learned potential PET-OMat, relaxations of a supercell with a vacancy (63 atoms, 2 defect positions): 35 s on 16 vCPUs (AMD EPYC).", "r²SCAN relaxation in a fixed cell, 3 runs (3×3×3 k-mesh): from 44 s (64 atoms, 3 steps) to 3.1 min (63 atoms, 5 steps) on 16 vCPUs, summing to 5.4 min.", "r²SCAN single point, 8 runs: from 5 s (16 atoms, 600 k-points) to 2.4 min (63 atoms, 3×3×3 k-mesh, spin-polarised) on 16 vCPUs, summing to 9.2 min.", "r²SCAN single point (16 atoms, 108 k-points): 5 s on 4 vCPUs (AMD EPYC).", "Together these used 4.1 vCPU-hours.", "Its runs, timed or not, include those on the perfect crystal, but not any shared ones behind its element's energy."]}}